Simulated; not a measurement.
{"formula": "Na2CeThTe4", "space_group": "P2/m", "property": "relaxed structure and formation energy", "method": {"name": "r²SCAN+rVV10", "program": "our DFT code"}, "notes": ["A learned potential took the relaxation's first steps, and DFT finished it. No distortion of lower symmetry was looked for, except any that an order of spins or orbitals brings, so the crystal may be unstable against one.", "The values with spin–orbit coupling rest on a further run, with no atom moved and the spins started along c. All the others leave it out. In our tests on ThN and ThTe, the coupling raised the formation energy by 0.01 eV per atom in our DFT code, but by 0.06 and 0.03 in VASP.", "The hull is built from a list of measured and predicted phases of these elements, in the same method. Most of those were relaxed by a learned potential and then loosely by DFT, which in a few left the potential's cell as it was.", "In our tests the cohesive energies of Th to Cm missed by up to 1 eV per atom.", "The states at the Fermi level are averaged over about 0.1 eV.", "A label such as Na1 counts that element's sites, in the structure's order.", "The formation energy is relative to bcc Na, fcc Ce, fcc Th and trigonal Te.", "Our list of phases has no other structure of this formula, so none was compared.", "r²SCAN leaves the 4f electron of trivalent Ce at the Fermi level, which can make an insulator a metal. A partly filled 4f shell has several states in r²SCAN, and a calculation can end in one that is up to 0.1 eV per atom above the lowest.", "Thorium has no stable isotope, so this crystal is radioactive.", "r²SCAN+rVV10 can give a metal moments that are too large, or that the real one lacks, and can choose the wrong order.", "The moment on Ce is the spin alone, without the orbital moment, which opposes the spin and is usually larger."], "caution": "Some of these results are doubtful; see the notes after them.", "values": {"formation_energy_eV_per_atom": -1.425, "energy_above_hull_meV_per_atom": 26, "cohesive_energy_eV_per_atom": 4.3, "band_gap_eV": 0.0, "states_at_fermi_level_per_eV_per_atom": 0.69, "unenhanced_sommerfeld_coefficient_mJ_per_K2_per_mol_of_atoms": 1.62, "density_g_per_cm3": 5.9, "volume_Å3_per_atom": 32.68, "magnetic_order": "ferromagnetic", "kind_of_order_is_decided_in_this_method": false, "net_moment_μB_per_formula_unit": 1.44, "formation_energy_with_spin_orbit_eV_per_atom": -1.417, "band_gap_with_spin_orbit_eV": 0.0, "states_at_fermi_level_with_spin_orbit_per_eV_per_atom": 0.61, "dimensions_of_bonding": 3, "is_polar": false, "nearest_neighbours_Å": {"Th–Te": 3.15, "Na–Te": 3.19, "Ce–Te": 3.2}, "neighbours": {"Na1": "6 Te (4 at 3.22 and 2 at 3.24 Å) [NaTe₆ octahedron]", "Na2": "6 Te at 3.19 Å [NaTe₆ octahedron]", "Ce": "6 Te (4 at 3.20 and 2 at 3.21 Å) [CeTe₆ octahedron]", "Th": "6 Te (2 at 3.15 and 4 at 3.18 Å) [ThTe₆ octahedron]", "Te1": "1 Th at 3.15 Å, 3 Na (2 at 3.19 and 1 at 3.24 Å) and 2 Ce at 3.20 Å", "Te2": "2 Th at 3.18 Å, 3 Na (1 at 3.19 and 2 at 3.22 Å) and 1 Ce at 3.21 Å"}, "lowest_mixture_of_other_formulas": [{"formula": "NaCeTe2", "space_group": "Fd-3m", "share_of_atoms": 0.5, "formation_energy_eV_per_atom": -1.569, "structure_is_by_analogy": true}, {"formula": "Na2ThTe3", "space_group": "C2/m", "share_of_atoms": 0.375, "formation_energy_eV_per_atom": -1.354, "structure_is_from": "Alexandria"}, {"formula": "ThTe", "space_group": "Pm-3m", "share_of_atoms": 0.125, "formation_energy_eV_per_atom": -1.277, "structure_is_from": "the Materials Project"}], "energy_above_that_mixture_meV_per_atom": 26}, "structure": {"cell": {"a": 7.804, "b": 4.464, "c": 7.927, "beta": 108.81}, "sites": [["Na", "1a", 0, 0, 0], ["Na", "1e", 0.5, 0.5, 0], ["Ce", "1f", 0, 0.5, 0.5], ["Th", "1g", 0.5, 0, 0.5], ["Te", "2m", 0.2543, 0, 0.7476], ["Te", "2n", 0.2543, 0.5, 0.2524]], "relaxed_in": "r²SCAN+rVV10", "before_relaxation": {"source": "a calculated one from the Alexandria database", "space_group": "P2/m", "cell": {"a": 7.79, "b": 4.481, "c": 8.079, "beta": 108.58}, "sites": [["Na", "1a", 0, 0, 0], ["Na", "1e", 0.5, 0.5, 0], ["Ce", "1f", 0, 0.5, 0.5], ["Th", "1g", 0.5, 0, 0.5], ["Te", "2m", 0.2518, 0, 0.7431], ["Te", "2n", 0.2555, 0.5, 0.2568]]}}, "notes_on_the_results": {"notes": ["Through its 6 Te, Na1 shares edges with 6 Na, 4 Ce and 2 Th, and corners with 6 Th. Through its 6 Te, Na2 shares edges with 6 Na, 2 Ce and 4 Th, and corners with 6 Ce. Through its 6 Te, Ce shares edges with 6 Na, 2 Ce and 4 Th, and corners with 6 Na. Through its 6 Te, Th shares edges with 6 Na, 4 Ce and 2 Th, and corners with 6 Na.", "The magnetic order is undecided, since the states that were compared may fill their orbitals differently."], "on_the_method": {"known_error": "On compounds with a large volume per atom in our tests, it missed measured formation enthalpies by 0.06 eV per atom and volumes by 1.7% on average. Its competing phases and elements may have used any of our builds. Put on one zero, their energies agreed within 0.13 meV per atom in nine of ten, but about one magnetic run in fifty ended in another state."}}, "run_times": {"relaxation_and_ground_state": ["The learned potential PET-MAD, first guess at the structure, which DFT may not use (8 atoms): 8 s on 4 vCPUs (AMD EPYC).", "Our DFT code, r²SCAN+rVV10 single point (8 atoms, 36 k-points, spin-polarised): 2.4 min on 4 vCPUs (Intel Xeon).", "Our DFT code, r²SCAN+rVV10 single point, 13 runs (spin-polarised): from 26 s (8 atoms, 140 k-points, light settings) to 3.6 min (8 atoms, 336 k-points) on 16 vCPUs, summing to 17 min.", "Our DFT code, r²SCAN+rVV10 single point (16 atoms, 192 k-points, spin-polarised): 22 min on 32 vCPUs (Intel Xeon).", "Our DFT code, r²SCAN+rVV10 relaxation (8 atoms, 144 k-points, spin-polarised, 6 steps): 7.3 min on 16 vCPUs (Intel Xeon).", "Our DFT code, r²SCAN+rVV10 single point (8 atoms, 120 k-points, light settings): 40 s on 4 vCPUs (Intel Xeon).", "Our DFT code, r²SCAN+rVV10 single point with band energies (8 atoms, 336 k-points, bands at 261 k-points, spin-polarised): 2.8 min on 16 vCPUs (Intel Xeon).", "Our DFT code, r²SCAN+rVV10 single point with density of states (8 atoms, 80 k-points, 640-point k-mesh for the density of states, spin-polarised): 1.8 min on 16 vCPUs (Intel Xeon).", "Our DFT code, r²SCAN+rVV10+SOC single point with density of states (8 atoms, 80 k-points, 640-point k-mesh for the density of states): 13 min on 16 vCPUs (Intel Xeon).", "Together these used 23 vCPU-hours."]}}